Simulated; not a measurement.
{"material": "amorphous Si₆₀La₁₈Al₁₂Ti₁₀ oxide", "family": "silicate glasses and oxynitrides", "design": {"base": "Si", "second": "Al", "second_percent": 12, "third": "La", "third_percent": 18, "fourth": "Ti", "fourth_percent": 10, "nitrogen": 0}, "nominal_atomic_percent": {"Al": 4.21, "La": 6.32, "O": 64.91, "Si": 21.05, "Ti": 3.51}, "method": "The learned potential PET-MAD-S 1.6 cooled 6 melts of about 99 atoms (starting temperature 3900 to 4100 K) at 86 to 91 K/ps, with its pressure corrected to DFT's, to 45% of their starting temperature, and then to 300 K in a few ps. r²SCAN+rVV10 then relaxed each glass's atoms and volume at 0 K. Springs kept the hot anions from pairing. So fast a quench leaves more disorder than a real glass has, and the composition may really crystallise or unmix. VASP then calculated the cells in r²SCAN+rVV10 at one k-point, without spin. A cell counts as relaxed if no force is over 0.15 eV/Å. A learned potential proposes how the ions follow a strain or a field, and directions in which it slides are pinned. That can leave one cell's modulus a fifth too high. The moduli are Voigt's averages, an upper bound. Neighbours are counted within 1.32 times the cation's usual distance to its three nearest anions, and their means are over the cations. The mean bond length averages each kind of bond's median. The formation energy is from the elements' crystals and molecules, whose runs had their own cutoff and k-meshes, with no correction. The electrons' responses are plain r²SCAN's. The spectrum is of independent electrons on a finer mesh, with the empty bands raised by HSE06's shift. Tauc's line is fitted where α is 30,000 to 200,000 per cm, and no gap is given where it ends well below the cells' lowest transitions. The index is at 633 nm, from ε∞ in a finite field, with that spectrum's dispersion.", "check_against_measurements": {"summary": "Against measurements on dense films and bulk glasses of oxides and oxynitrides, this method's mean error, and its root-mean-square error in a change, were: density 1% low and 5% (45 cases); Young's modulus 18% low and 21% (29 cases); index 1% high and 3% (34 cases); dielectric constant κ 3% low and 37% (76 cases); Tauc gap 13% low and 23% (31 cases, and 1 with no value). Over amorphous materials of all sorts, they were 1% high and 2% for 50 bond lengths, and 1% high and 13% for 53 coordination numbers. No formation energy or thermal conductivity was compared.", "properties": {"density": {"bar": "met", "least_change_taken_as_resolved": "12%"}, "Young's modulus": {"bar": "missed, with an error in a change of 21% (23% among films), against a bar of 11% and 64% for predicting no change", "least_change_taken_as_resolved": "26%"}, "refractive index": {"bar": "missed, with an error in a change of 4.1% among films, against a bar of 3.5% and 19% for predicting no change", "least_change_taken_as_resolved": "7%"}, "dielectric constant κ": {"bar": "missed, with an error in a change of 37% (45% among films), against a bar of 15% and 90% for predicting no change", "least_change_taken_as_resolved": "57%"}, "Tauc gap": {"bar": "missed, with an error in a change of 23%, against a bar of 9% and 39% for predicting no change", "least_change_taken_as_resolved": "26%"}, "mean bond length": {"bar": "missed, with an error in a change of 2.7% among films, against a bar of 2% and 22% for predicting no change", "least_change_taken_as_resolved": "4%"}, "mean coordination number": {"bar": "missed, with an error in a change of 13% (15% among films), against a bar of 10% and 69% for predicting no change", "least_change_taken_as_resolved": "17%"}}}, "density_g_per_cm3": {"mean": 3.312, "standard_error": 0.031, "cells": 6}, "youngs_modulus_gpa": {"mean": 73.634, "standard_error": 4.807, "cells": 5}, "refractive_index": {"mean": 1.686, "standard_error": 0.012, "cells": 4}, "static_dielectric_constant": {"mean": 8.393, "standard_error": 0.402, "cells": 4}, "tauc_gap_ev": {"mean": 4.236, "standard_error": 0.161, "cells": 4}, "mean_coordination": {"mean": 4.742, "standard_error": 0.036, "cells": 6}, "mean_bond_length_angstrom": {"mean": 1.932, "standard_error": 0.006, "cells": 6}, "formation_energy_ev_per_atom": {"mean": -3.172, "standard_error": 0.007, "cells": 6}, "reuss_lower_bound_on_youngs_modulus_gpa": 67.95, "neighbours": {"Al": {"O": {"number": 4.28, "median_distance_angstrom": 1.775}}, "La": {"O": {"number": 7.432, "median_distance_angstrom": 2.574}}, "O": {"Al": {"number": 0.276, "median_distance_angstrom": 1.775}, "La": {"number": 0.711, "median_distance_angstrom": 2.574}, "Si": {"number": 1.307, "median_distance_angstrom": 1.628}, "Ti": {"number": 0.266, "median_distance_angstrom": 1.875}}, "Si": {"O": {"number": 4.016, "median_distance_angstrom": 1.628}}, "Ti": {"O": {"number": 4.905, "median_distance_angstrom": 1.875}}}, "spectrum": {"note": "Near and below the gap it includes the defect states that so fast a quench leaves.", "photon_energy_ev": [3.2, 3.7, 4.2, 4.7, 5.2, 5.7, 6.2, 6.7, 7.2], "epsilon_2": [0.0, 0.0, 0.002, 0.061, 0.153, 0.4, 0.685, 0.873, 1.097]}, "notes_on_the_results": {"remarks": ["Cell 4 gave no elastic constants. They came out unstable, which this method's noise can cause.", "HSE06's highest filled and lowest empty levels at Γ, which may be a defect's, lie 4.32, 4.45, 4.79, 4.16 eV apart in the cells. It puts the six levels on each side of the gap 1.30 eV further apart, on average, than r²SCAN does.", "Tauc's line is fitted to the cells' mean r²SCAN spectrum of independent electrons, raised by that much, where α is 30,000 to 200,000 cm⁻¹. α first reaches 10,000 cm⁻¹ at 4.75 eV and 100,000 cm⁻¹ at 6.05 eV.", "The cells' own indices are 1.707, 1.703, 1.654, 1.679, and those cells' mean density is 3.325 g/cm³."]}, "run_times": ["melt and quench on the learned potential PET-MAD-S 1.6 (with VASP's single points, to correct its pressure), 6 runs (97 to 102 atoms): 5,523 to 6,739 s each on 4 vCPUs (AMD EPYC).", "r²SCAN+rVV10 relaxation in VASP, 6 runs (97 to 102 atoms): 638 to 3,144 s each on 16 vCPUs (AMD EPYC).", "r²SCAN response to a field in VASP, 4 runs (97 to 102 atoms): 1,736 to 3,341 s each on 16 vCPUs (AMD EPYC).", "r²SCAN response to a field in VASP (again, by damped steps, as the Born charges had missed their sum rule), 3 runs (97 to 102 atoms): 2,572 to 3,184 s each on 16 vCPUs (AMD EPYC).", "r²SCAN+rVV10 force constants in VASP, 4 runs (97 to 102 atoms): 763 to 1,411 s each on 16 vCPUs (AMD EPYC).", "r²SCAN+rVV10 elastic constants in VASP, 5 runs (97 to 102 atoms): 1,125 to 2,462 s each on 16 vCPUs (AMD EPYC, Intel Xeon).", "HSE06 levels in VASP, 4 runs (97 to 102 atoms): 212 to 270 s each on 16 vCPUs (AMD EPYC, Intel Xeon).", "r²SCAN optical spectrum in VASP, 4 runs (97 to 102 atoms): 790 to 1,315 s each on 16 vCPUs (AMD EPYC, Intel Xeon).", "r²SCAN+rVV10 elastic constants in VASP, with no result: 1,705 s on 16 vCPUs (AMD EPYC)."]}